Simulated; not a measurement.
{"formula": "ZrNI", "space_group": "Pmmn", "property": "Bader charges", "method": {"name": "r²SCAN+rVV10, with Bader's analysis of the density", "program": "our DFT code", "known_error": "In our tests on over 100 crystals, our DFT code's and VASP's mean charges of an element differed by 0.01 e in the median, and by about 0.3 e at most, in perchlorates, where our DFT code's match a calculation with all the electrons."}, "notes": ["A Bader charge is not an oxidation state: in a salt it's usually smaller, and in an alloy it also counts how the atoms share the space.", "Our own script averages the atoms' charges, and gives any maximum of the density on a bond between two like atoms of a non-metal or metalloid to those atoms.", "The values leave out spin–orbit coupling.", "The remaining notes are on the crystal's structure and ground state.", "The gap in r²SCAN+rVV10 is typically 20 to 30% too narrow, by our tests.", "With spin–orbit coupling a gap in r²SCAN+rVV10 is usually too narrow, so it needn't be nearer the real one than the gap without."], "structure": {"origin_choice": 2, "cell": {"a": 3.746, "b": 4.1, "c": 9.475}, "sites": [["Zr", "2a", 0.25, 0.25, 0.0902], ["N", "2b", 0.25, 0.75, 0.0246], ["I", "2b", 0.25, 0.75, 0.6668]], "relaxed_in": "r²SCAN+rVV10", "starting_structure": "a calculated one from the Materials Project"}, "values": {"mean_charges_e": {"Zr": 2.31, "N": -1.71, "I": -0.6}, "mean_basin_volumes_Å3": {"Zr": 12.1, "N": 15.4, "I": 45.2}}, "ground_state": {"method": "r²SCAN+rVV10", "program": "our DFT code", "energy_above_hull_meV_per_atom": 0, "magnetic_order": "none"}, "run_times": {"this_property": ["Our DFT code, r²SCAN+rVV10 single point with Bader charges (6 atoms, 252 k-points): 12 s on 4 vCPUs (AMD EPYC)."]}}